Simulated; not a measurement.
{"material": "amorphous Hf₀.₅Pr₀.₅O₁.₂₇N₀.₃₂ on GaN", "family": "amorphous insulators on GaN and silicon carbide", "design": {"channel": "GaN", "host": "Hf", "guest": "Pr", "share": 0.5, "nitrogen": 0.2}, "what": "one periodic stack of amorphous Hf₀.₅Pr₀.₅O₁.₂₇N₀.₃₂ and GaN(0001), with two interfaces", "formula": "Ga120Hf20Pr20H18N134O58", "method": "Quenched from the melt with the learned potential PET-MAD, and partly relaxed in r²SCAN (our DFT code) with the channel's inner planes held. The barriers use this stack's line-up, HSE06 edges for the channel, and dielectric-dependent PBE0 edges for the vibrating glass. The channel is two mirrored halves, whose backs are capped with hydrogen and face each other across a gap.", "check_against_measurements": {"summary": "Barriers for holes were compared with 18 photoemission values from three groups, mostly of simple oxides on GaN. A change of insulator within one group's values was 0.63 eV off, against 1.03 eV for predicting no change, but among the metal oxides alone it was hardly better than predicting no change. Barriers for electrons failed the same check (1.6 eV off, no better than no change), and oxynitrides, the interface's own dipole and the other properties are unchecked.", "properties": {"barrier for holes": {"bar": "missed, with an error in a change of 0.63 eV, where 0.5 was allowed and predicting no change gives 1.03", "least_change_taken_as_resolved": "0.65 eV"}}, "failed": {"barrier for electrons": "an error in a change of 1.63 eV, against a bar of 0.50 and 1.60 for predicting no change"}}, "known_limit": "Against 12 measured cases on GaN and SiC, ten of this method's conduction edges were within about 0.8 eV, as often high as low. MgO's was about 3 eV too low, and that of an oxide of Al and Ti 1.5 eV too high. So a change in the barrier for electrons between insulators was no better than predicting none. Where our DFT code holds a lanthanide's 4f shell in the core, it uses pslibrary's PAW files with an added f projector. That projector was set by agreement with VASP, so a repeat in VASP isn't wholly independent.", "caveats": ["The learned potential treated Pr as La. DFT has Pr with its 4f shell in the core, so the edges leave out any 4f levels.", "By our own rule, a cell is partly crystallised if its cations' strongest Bragg peak is over half a perfect crystal's. Glassy ones have 0.15 to 0.4 of it, and some lie between.", "The hybrid's gaps of these glasses can miss those of real films by about 2 eV either way. Silica's is 9.9 eV against a measured 8.9 (Afanas'ev and Stesmans, 2000), and MgO's barriers on GaN are 2.3 eV for holes and 0.1 for electrons, against a measured 1.2 and 2.8 (Supardan and colleagues, 2019)."], "against_photoemission": "This very pair wasn't compared. In the check's HfO₂ on GaN, the barrier for holes is 0.31 eV above the median of 2 series of measurements (whose values span 1.3 eV). Nitrogen moves the valence edge, and this design may miss by another amount.", "quench_ps": 13.8, "partly_crystallised": false, "strongest_bragg_peak_of_the_cations": 0.246, "barriers_ev": {"electrons": 1.076, "holes": 0.049}, "r2scan_gap_at_one_k_point_ev": 1.875, "largest_force_left_ev_angstrom": 0.115, "structure_from_learned_potential": {"lattice_angstrom": [[9.567, 5.524, 0.0], [-9.567, 5.524, 0.0], [0.0, 0.0, 47.392]], "sites_fractional": [["Ga", 0.0002, 0.5035, 0.593], ["Ga", 0.1667, 0.8351, 0.5923], ["Ga", 0.9975, 0.9972, 0.5927], ["Ga", 0.1672, 0.3329, 0.5907], ["Ga", 0.3336, 0.6679, 0.5896], ["Ga", 0.3375, 0.1677, 0.5898], ["Ga", 0.4983, 0.4986, 0.5942], ["Ga", 0.6669, 0.8318, 0.5929], ["Ga", 0.4994, 0.0007, 0.5902], ["Ga", 0.6662, 0.3317, 0.5901], ["Ga", 0.8309, 0.6623, 0.592], ["Ga", 0.8354, 0.1694, 0.5929], ["N", 0.1656, 0.6673, 0.5782], ["N", 0.3326, 0.9988, 0.5776], ["N", 0.1662, 0.1638, 0.5787], ["N", 0.334, 0.4997, 0.5783], ["N", 0.5022, 0.8347, 0.578], ["N", 0.5018, 0.3372, 0.578], ["N", 0.6654, 0.6649, 0.5792], ["N", 0.8329, 0.0002, 0.5791], ["N", 0.6685, 0.1667, 0.5777], ["N", 0.8337, 0.4989, 0.5782], ["N", 0.9973, 0.8306, 0.5791], ["N", 0.0004, 0.3362, 0.5786], ["Ga", 0.166, 0.6665, 0.5371], ["Ga", 0.333, 0.9993, 0.5367], ["Ga", 0.166, 0.1658, 0.5372], ["Ga", 0.334, 0.4997, 0.5371], ["Ga", 0.501, 0.8337, 0.5369], ["Ga", 0.5005, 0.3348, 0.537], ["Ga", 0.6663, 0.6662, 0.5378], ["Ga", 0.8332, 0.0, 0.5377], ["Ga", 0.6675, 0.1667, 0.5369], ["Ga", 0.834, 0.5003, 0.5371], ["Ga", 0.9996, 0.833, 0.5376], ["Ga", 0.9996, 0.3338, 0.5374], ["N", 0.0, 0.5, 0.5237], ["N", 0.1667, 0.8333, 0.5237], ["N", 0.0, 0.0, 0.5237], ["N", 0.1667, 0.3333, 0.5237], ["N", 0.3333, 0.6667, 0.5237], ["N", 0.3333, 0.1667, 0.5237], ["N", 0.5, 0.5, 0.5237], ["N", 0.6667, 0.8333, 0.5237], ["N", 0.5, 0.0, 0.5237], ["N", 0.6667, 0.3333, 0.5237], ["N", 0.8333, 0.6667, 0.5237], ["N", 0.8333, 0.1667, 0.5237], ["Ga", 0.0, 0.5, 0.4824], ["Ga", 0.1667, 0.8333, 0.4824], ["Ga", 0.0, 0.0, 0.4824], ["Ga", 0.1667, 0.3333, 0.4824], ["Ga", 0.3333, 0.6667, 0.4824], ["Ga", 0.3333, 0.1667, 0.4824], ["Ga", 0.5, 0.5, 0.4824], ["Ga", 0.6667, 0.8333, 0.4824], ["Ga", 0.5, 0.0, 0.4824], ["Ga", 0.6667, 0.3333, 0.4824], ["Ga", 0.8333, 0.6667, 0.4824], ["Ga", 0.8333, 0.1667, 0.4824], ["N", 0.1667, 0.6667, 0.4689], ["N", 0.3333, 1.0, 0.4689], ["N", 0.1667, 0.1667, 0.4689], ["N", 0.3333, 0.5, 0.4689], ["N", 0.5, 0.8333, 0.4689], ["N", 0.5, 0.3333, 0.4689], ["N", 0.6667, 0.6667, 0.4689], ["N", 0.8333, 1.0, 0.4689], ["N", 0.6667, 0.1667, 0.4689], ["N", 0.8333, 0.5, 0.4689], ["N", 0.0, 0.8333, 0.4689], ["N", 1.0, 0.3333, 0.4689], ["Ga", 0.1667, 0.6667, 0.4276], ["Ga", 0.3333, 1.0, 0.4276], ["Ga", 0.1667, 0.1667, 0.4276], ["Ga", 0.3333, 0.5, 0.4276], ["Ga", 0.5, 0.8333, 0.4276], ["Ga", 0.5, 0.3333, 0.4276], ["Ga", 0.6667, 0.6667, 0.4276], ["Ga", 0.8333, 1.0, 0.4276], ["Ga", 0.6667, 0.1667, 0.4276], ["Ga", 0.8333, 0.5, 0.4276], ["Ga", 0.0, 0.8333, 0.4276], ["Ga", 1.0, 0.3333, 0.4276], ["N", 0.0, 0.5, 0.4141], ["N", 0.1667, 0.8333, 0.4141], ["N", 0.0, 0.0, 0.4141], ["N", 0.1667, 0.3333, 0.4141], ["N", 0.3333, 0.6667, 0.4141], ["N", 0.3333, 0.1667, 0.4141], ["N", 0.5, 0.5, 0.4141], ["N", 0.6667, 0.8333, 0.4141], ["N", 0.5, 0.0, 0.4141], ["N", 0.6667, 0.3333, 0.4141], ["N", 0.8333, 0.6667, 0.4141], ["N", 0.8333, 0.1667, 0.4141], ["Ga", 0.0, 0.5, 0.3728], ["Ga", 0.1667, 0.8333, 0.3728], ["Ga", 0.0, 0.0, 0.3728], ["Ga", 0.1667, 0.3333, 0.3728], ["Ga", 0.3333, 0.6667, 0.3728], ["Ga", 0.3333, 0.1667, 0.3728], ["Ga", 0.5, 0.5, 0.3728], ["Ga", 0.6667, 0.8333, 0.3728], ["Ga", 0.5, 0.0, 0.3728], ["Ga", 0.6667, 0.3333, 0.3728], ["Ga", 0.8333, 0.6667, 0.3728], ["Ga", 0.8333, 0.1667, 0.3728], ["N", 0.1667, 0.6667, 0.3593], ["N", 0.3333, 1.0, 0.3593], ["N", 0.1667, 0.1667, 0.3593], ["N", 0.3333, 0.5, 0.3593], ["N", 0.5, 0.8333, 0.3593], ["N", 0.5, 0.3333, 0.3593], ["N", 0.6667, 0.6667, 0.3593], ["N", 0.8333, 1.0, 0.3593], ["N", 0.6667, 0.1667, 0.3593], ["N", 0.8333, 0.5, 0.3593], ["N", 0.0, 0.8333, 0.3593], ["N", 1.0, 0.3333, 0.3593], ["H", 0.3333, 1.0, 0.3378], ["H", 0.1667, 0.1667, 0.3378], ["H", 0.3333, 0.5, 0.3378], ["H", 0.5, 0.8333, 0.3378], ["H", 0.6667, 0.6667, 0.3378], ["H", 0.6667, 0.1667, 0.3378], ["H", 0.8333, 0.5, 0.3378], ["H", 0.0, 0.8333, 0.3378], ["H", 1.0, 0.3333, 0.3378], ["Ga", 0.0123, 0.5064, 0.0031], ["Ga", 0.1567, 0.8426, 0.9984], ["Ga", 0.0124, 0.9894, 0.9988], ["Ga", 0.1683, 0.336, 0.9998], ["Ga", 0.3415, 0.6869, 0.0023], ["Ga", 0.3379, 0.1719, 0.9975], ["Ga", 0.4973, 0.5026, 0.9971], ["Ga", 0.6761, 0.8359, 0.0031], ["Ga", 0.4817, 0.9769, 0.001], ["Ga", 0.6694, 0.3314, 0.9967], ["Ga", 0.8327, 0.6662, 0.0106], ["Ga", 0.8362, 0.1594, 0.9971], ["N", 0.1692, 0.6793, 0.0148], ["N", 0.3293, 0.003, 0.0131], ["N", 0.1704, 0.1688, 0.0122], ["N", 0.3333, 0.5082, 0.0125], ["N", 0.5127, 0.8353, 0.0172], ["N", 0.5049, 0.3384, 0.0111], ["N", 0.6626, 0.6608, 0.0147], ["N", 0.8477, 0.0017, 0.0131], ["N", 0.6604, 0.1563, 0.0101], ["N", 0.8367, 0.498, 0.013], ["N", 0.9968, 0.8286, 0.0186], ["N", 0.9984, 0.3318, 0.0133], ["Ga", 0.1672, 0.6694, 0.0555], ["Ga", 0.3325, 0.0008, 0.0545], ["Ga", 0.1674, 0.1667, 0.054], ["Ga", 0.3334, 0.501, 0.0543], ["Ga", 0.5014, 0.8339, 0.0569], ["Ga", 0.5005, 0.3339, 0.0533], ["Ga", 0.6632, 0.6655, 0.0562], ["Ga", 0.8366, 0.0014, 0.0544], ["Ga", 0.666, 0.1647, 0.0532], ["Ga", 0.8332, 0.4969, 0.0558], ["Ga", 0.0022, 0.8353, 0.0579], ["Ga", 0.9997, 0.3317, 0.0547], ["N", 0.0, 0.5, 0.0683], ["N", 0.1667, 0.8333, 0.0683], ["N", 0.0, 0.0, 0.0683], ["N", 0.1667, 0.3333, 0.0683], ["N", 0.3333, 0.6667, 0.0683], ["N", 0.3333, 0.1667, 0.0683], ["N", 0.5, 0.5, 0.0683], ["N", 0.6667, 0.8333, 0.0683], ["N", 0.5, 0.0, 0.0683], ["N", 0.6667, 0.3333, 0.0683], ["N", 0.8333, 0.6667, 0.0683], ["N", 0.8333, 0.1667, 0.0683], ["Ga", 0.0, 0.5, 0.1096], ["Ga", 0.1667, 0.8333, 0.1096], ["Ga", 0.0, 0.0, 0.1096], ["Ga", 0.1667, 0.3333, 0.1096], ["Ga", 0.3333, 0.6667, 0.1096], ["Ga", 0.3333, 0.1667, 0.1096], ["Ga", 0.5, 0.5, 0.1096], ["Ga", 0.6667, 0.8333, 0.1096], ["Ga", 0.5, 0.0, 0.1096], ["Ga", 0.6667, 0.3333, 0.1096], ["Ga", 0.8333, 0.6667, 0.1096], ["Ga", 0.8333, 0.1667, 0.1096], ["N", 0.1667, 0.6667, 0.1231], ["N", 0.3333, 1.0, 0.1231], ["N", 0.1667, 0.1667, 0.1231], ["N", 0.3333, 0.5, 0.1231], ["N", 0.5, 0.8333, 0.1231], ["N", 0.5, 0.3333, 0.1231], ["N", 0.6667, 0.6667, 0.1231], ["N", 0.8333, 1.0, 0.1231], ["N", 0.6667, 0.1667, 0.1231], ["N", 0.8333, 0.5, 0.1231], ["N", 0.0, 0.8333, 0.1231], ["N", 1.0, 0.3333, 0.1231], ["Ga", 0.1667, 0.6667, 0.1644], ["Ga", 0.3333, 1.0, 0.1644], ["Ga", 0.1667, 0.1667, 0.1644], ["Ga", 0.3333, 0.5, 0.1644], ["Ga", 0.5, 0.8333, 0.1644], ["Ga", 0.5, 0.3333, 0.1644], ["Ga", 0.6667, 0.6667, 0.1644], ["Ga", 0.8333, 1.0, 0.1644], ["Ga", 0.6667, 0.1667, 0.1644], ["Ga", 0.8333, 0.5, 0.1644], ["Ga", 0.0, 0.8333, 0.1644], ["Ga", 1.0, 0.3333, 0.1644], ["N", 0.0, 0.5, 0.1779], ["N", 0.1667, 0.8333, 0.1779], ["N", 0.0, 0.0, 0.1779], ["N", 0.1667, 0.3333, 0.1779], ["N", 0.3333, 0.6667, 0.1779], ["N", 0.3333, 0.1667, 0.1779], ["N", 0.5, 0.5, 0.1779], ["N", 0.6667, 0.8333, 0.1779], ["N", 0.5, 0.0, 0.1779], ["N", 0.6667, 0.3333, 0.1779], ["N", 0.8333, 0.6667, 0.1779], ["N", 0.8333, 0.1667, 0.1779], ["Ga", 0.0, 0.5, 0.2192], ["Ga", 0.1667, 0.8333, 0.2192], ["Ga", 0.0, 0.0, 0.2192], ["Ga", 0.1667, 0.3333, 0.2192], ["Ga", 0.3333, 0.6667, 0.2192], ["Ga", 0.3333, 0.1667, 0.2192], ["Ga", 0.5, 0.5, 0.2192], ["Ga", 0.6667, 0.8333, 0.2192], ["Ga", 0.5, 0.0, 0.2192], ["Ga", 0.6667, 0.3333, 0.2192], ["Ga", 0.8333, 0.6667, 0.2192], ["Ga", 0.8333, 0.1667, 0.2192], ["N", 0.1667, 0.6667, 0.2327], ["N", 0.3333, 1.0, 0.2327], ["N", 0.1667, 0.1667, 0.2327], ["N", 0.3333, 0.5, 0.2327], ["N", 0.5, 0.8333, 0.2327], ["N", 0.5, 0.3333, 0.2327], ["N", 0.6667, 0.6667, 0.2327], ["N", 0.8333, 1.0, 0.2327], ["N", 0.6667, 0.1667, 0.2327], ["N", 0.8333, 0.5, 0.2327], ["N", 0.0, 0.8333, 0.2327], ["N", 1.0, 0.3333, 0.2327], ["H", 0.3333, 1.0, 0.2542], ["H", 0.1667, 0.1667, 0.2542], ["H", 0.3333, 0.5, 0.2542], ["H", 0.5, 0.8333, 0.2542], ["H", 0.6667, 0.6667, 0.2542], ["H", 0.6667, 0.1667, 0.2542], ["H", 0.8333, 0.5, 0.2542], ["H", 0.0, 0.8333, 0.2542], ["H", 1.0, 0.3333, 0.2542], ["O", 0.35, 0.1109, 0.6847], ["N", 0.0661, 0.9063, 0.9661], ["Hf", 0.9553, 0.381, 0.7628], ["Hf", 0.5969, 0.8525, 0.7112], ["O", 0.6622, 0.3288, 0.6297], ["Hf", 0.5749, 0.7057, 0.9343], ["O", 0.4849, 0.5237, 0.9588], ["Pr", 0.3452, 0.6277, 0.7678], ["O", 0.8331, 0.4402, 0.7427], ["O", 0.8202, 0.4477, 0.8531], ["O", 0.4455, 0.3785, 0.8769], ["Pr", 0.239, 0.9292, 0.7174], ["N", 0.9902, 0.2453, 0.7393], ["O", 0.1735, 0.8319, 0.6309], ["O", 0.3009, 0.8226, 0.7619], ["N", 0.852, 0.1529, 0.9573], ["O", 0.1543, 0.3173, 0.6297], ["N", 0.9999, 0.5129, 0.6344], ["O", 0.1673, 0.3488, 0.9606], ["Hf", 0.9023, 0.3523, 0.8781], ["O", 0.7784, 0.9868, 0.6875], ["N", 0.0125, 0.7682, 0.8672], ["O", 0.1503, 0.082, 0.9105], ["O", 0.8738, 0.933, 0.8825], ["N", 0.7325, 0.6783, 0.9201], ["Hf", 0.6737, 0.0109, 0.6493], ["O", 0.6455, 0.9056, 0.9158], ["Hf", 0.0082, 0.6296, 0.8411], ["Hf", 0.5663, 0.7033, 0.8205], ["Pr", 0.8633, 0.5797, 0.9403], ["O", 0.3412, 0.1734, 0.9582], ["O", 0.54, 0.7075, 0.7401], ["O", 0.207, 0.769, 0.8234], ["Hf", 0.9432, 0.0727, 0.7146], ["O", 0.4828, 0.5073, 0.633], ["O", 0.8278, 0.6072, 0.6902], ["O", 0.9972, 0.9829, 0.6321], ["Hf", 0.1831, 0.6857, 0.6521], ["Pr", 0.29, 0.8363, 0.8751], ["O", 0.9185, 0.2195, 0.851], ["O", 0.0579, 0.9912, 0.703], ["Pr", 0.8513, 0.8079, 0.6626], ["Pr", 0.5241, 0.1991, 0.8734], ["O", 0.4575, 0.8001, 0.6815], ["Hf", 0.4864, 0.6661, 0.6523], ["Hf", 0.9957, 0.3389, 0.9415], ["O", 0.6047, 0.007, 0.736], ["N", 0.3751, 0.5218, 0.8132], ["Hf", 0.2375, 0.9995, 0.9339], ["Pr", 0.0865, 0.0244, 0.8593], ["Hf", 0.4194, 0.3819, 0.8348], ["Pr", 0.7618, 0.6827, 0.8719], ["Pr", 0.8744, 0.7983, 0.7734], ["Pr", 0.7117, 0.0014, 0.8668], ["Pr", 0.3005, 0.3465, 0.9223], ["Pr", 0.1841, 0.1451, 0.6568], ["Hf", 0.1573, 0.4064, 0.711], ["O", 0.29, 0.0258, 0.8535], ["Pr", 0.3694, 0.0035, 0.8095], ["N", 0.8399, 0.1774, 0.6334], ["Hf", 0.5037, 0.1744, 0.6555], ["O", 0.6261, 0.3433, 0.6831], ["O", 0.5845, 0.7507, 0.8598], ["O", 0.3386, 0.6813, 0.6291], ["O", 0.3627, 0.1757, 0.6285], ["O", 0.2144, 0.2437, 0.8365], ["O", 0.5168, 0.0237, 0.6294], ["O", 0.02, 0.7349, 0.7441], ["N", 0.3746, 0.83, 0.97], ["O", 0.715, 0.3589, 0.9591], ["O", 0.1635, 0.78, 0.9228], ["Hf", 0.9802, 0.5961, 0.7124], ["O", 0.3592, 0.6245, 0.9217], ["O", 0.7692, 0.8631, 0.8082], ["O", 0.6011, 0.089, 0.6792], ["O", 0.1338, 0.9204, 0.7886], ["O", 0.0638, 0.5358, 0.9641], ["O", 0.6919, 0.828, 0.9652], ["O", 0.0642, 0.3011, 0.9068], ["O", 0.096, 0.5296, 0.8616], ["O", 0.5089, 0.8225, 0.7971], ["O", 0.4928, 0.2632, 0.8176], ["O", 0.6311, 0.5563, 0.8285], ["Pr", 0.7093, 0.0077, 0.7788], ["O", 0.0535, 0.2339, 0.6842], ["Hf", 0.0141, 0.3428, 0.6509], ["Pr", 0.1274, 0.3927, 0.8274], ["N", 0.6562, 0.8262, 0.6336], ["O", 0.1138, 0.5343, 0.7331], ["O", 0.7822, 0.2477, 0.7854], ["O", 0.5114, 0.0018, 0.8475], ["O", 0.9194, 0.6459, 0.8036], ["Pr", 0.5781, 0.5234, 0.7201], ["Hf", 0.2442, 0.6847, 0.9433], ["Hf", 0.8035, 0.4748, 0.6554], ["O", 0.6797, 0.5694, 0.7637], ["O", 0.9067, 0.4032, 0.6858], ["O", 0.817, 0.6341, 0.6318], ["O", 0.1974, 0.5108, 0.6744], ["N", 0.0888, 0.5209, 0.7907], ["N", 0.4061, 0.0309, 0.9097], ["Hf", 0.1192, 0.7293, 0.7815], ["O", 0.8161, 0.9329, 0.7433], ["Pr", 0.7139, 0.2333, 0.7139], ["O", 0.6208, 0.6903, 0.6871], ["Pr", 0.7117, 0.4331, 0.7971], ["Pr", 0.8929, 0.967, 0.9309], ["Pr", 0.616, 0.0871, 0.9365], ["N", 0.7184, 0.1937, 0.894], ["N", 0.1394, 0.7439, 0.69], ["O", 0.3311, 0.4378, 0.7274], ["O", 0.9401, 0.4591, 0.9157]]}, "structure_after_r2scan": {"lattice_angstrom": [[9.567, 5.524, 0.0], [-9.567, 5.524, 0.0], [0.0, 0.0, 47.392]], "sites_fractional": [["Ga", 0.0007, 0.5049, 0.5939], ["Ga", 0.1684, 0.8342, 0.5928], ["Ga", 0.997, 0.9956, 0.5931], ["Ga", 0.1672, 0.3326, 0.5913], ["Ga", 0.3313, 0.666, 0.5891], ["Ga", 0.3355, 0.1673, 0.5904], ["Ga", 0.4987, 0.4987, 0.5932], ["Ga", 0.6662, 0.8318, 0.5926], ["Ga", 0.4987, 0.0006, 0.5897], ["Ga", 0.6653, 0.3305, 0.5905], ["Ga", 0.831, 0.6626, 0.5924], ["Ga", 0.8362, 0.1703, 0.5923], ["N", 0.1646, 0.6668, 0.5779], ["N", 0.3322, 0.9998, 0.5776], ["N", 0.1648, 0.1633, 0.5789], ["N", 0.3333, 0.4982, 0.578], ["N", 0.5006, 0.8338, 0.5778], ["N", 0.501, 0.3356, 0.5781], ["N", 0.6662, 0.6654, 0.5789], ["N", 0.8335, 0.0, 0.579], ["N", 0.6684, 0.1669, 0.5774], ["N", 0.8329, 0.4984, 0.5786], ["N", 0.9986, 0.8301, 0.5793], ["N", 0.0018, 0.3378, 0.5787], ["Ga", 0.1655, 0.6664, 0.5372], ["Ga", 0.3327, 0.9994, 0.5369], ["Ga", 0.1658, 0.1658, 0.5375], ["Ga", 0.3335, 0.4993, 0.5371], ["Ga", 0.5008, 0.8337, 0.5369], ["Ga", 0.5004, 0.3344, 0.5371], ["Ga", 0.6666, 0.6665, 0.5377], ["Ga", 0.8334, 0.0001, 0.5378], ["Ga", 0.6675, 0.167, 0.5368], ["Ga", 0.834, 0.5002, 0.5375], ["Ga", 0.9998, 0.8329, 0.5379], ["Ga", 0.0001, 0.3345, 0.5377], ["N", 0.0, 0.5, 0.5237], ["N", 0.1667, 0.8333, 0.5237], ["N", 0.0, 0.0, 0.5237], ["N", 0.1667, 0.3333, 0.5237], ["N", 0.3333, 0.6667, 0.5237], ["N", 0.3333, 0.1667, 0.5237], ["N", 0.5, 0.5, 0.5237], ["N", 0.6667, 0.8333, 0.5237], ["N", 0.5, 0.0, 0.5237], ["N", 0.6667, 0.3333, 0.5237], ["N", 0.8333, 0.6667, 0.5237], ["N", 0.8333, 0.1667, 0.5237], ["Ga", 0.0, 0.5, 0.4824], ["Ga", 0.1667, 0.8333, 0.4824], ["Ga", 0.0, 0.0, 0.4824], ["Ga", 0.1667, 0.3333, 0.4824], ["Ga", 0.3333, 0.6667, 0.4824], ["Ga", 0.3333, 0.1667, 0.4824], ["Ga", 0.5, 0.5, 0.4824], ["Ga", 0.6667, 0.8333, 0.4824], ["Ga", 0.5, 0.0, 0.4824], ["Ga", 0.6667, 0.3333, 0.4824], ["Ga", 0.8333, 0.6667, 0.4824], ["Ga", 0.8333, 0.1667, 0.4824], ["N", 0.1667, 0.6667, 0.4689], ["N", 0.3333, 1.0, 0.4689], ["N", 0.1667, 0.1667, 0.4689], ["N", 0.3333, 0.5, 0.4689], ["N", 0.5, 0.8333, 0.4689], ["N", 0.5, 0.3333, 0.4689], ["N", 0.6667, 0.6667, 0.4689], ["N", 0.8333, 1.0, 0.4689], ["N", 0.6667, 0.1667, 0.4689], ["N", 0.8333, 0.5, 0.4689], ["N", 0.0, 0.8333, 0.4689], ["N", 1.0, 0.3333, 0.4689], ["Ga", 0.1667, 0.6667, 0.4276], ["Ga", 0.3333, 1.0, 0.4276], ["Ga", 0.1667, 0.1667, 0.4276], ["Ga", 0.3333, 0.5, 0.4276], ["Ga", 0.5, 0.8333, 0.4276], ["Ga", 0.5, 0.3333, 0.4276], ["Ga", 0.6667, 0.6667, 0.4276], ["Ga", 0.8333, 1.0, 0.4276], ["Ga", 0.6667, 0.1667, 0.4276], ["Ga", 0.8333, 0.5, 0.4276], ["Ga", 0.0, 0.8333, 0.4276], ["Ga", 1.0, 0.3333, 0.4276], ["N", 0.0, 0.5, 0.4141], ["N", 0.1667, 0.8333, 0.4141], ["N", 0.0, 0.0, 0.4141], ["N", 0.1667, 0.3333, 0.4141], ["N", 0.3333, 0.6667, 0.4141], ["N", 0.3333, 0.1667, 0.4141], ["N", 0.5, 0.5, 0.4141], ["N", 0.6667, 0.8333, 0.4141], ["N", 0.5, 0.0, 0.4141], ["N", 0.6667, 0.3333, 0.4141], ["N", 0.8333, 0.6667, 0.4141], ["N", 0.8333, 0.1667, 0.4141], ["Ga", 0.0, 0.5, 0.3728], ["Ga", 0.1667, 0.8333, 0.3728], ["Ga", 0.0, 0.0, 0.3728], ["Ga", 0.1667, 0.3333, 0.3728], ["Ga", 0.3333, 0.6667, 0.3728], ["Ga", 0.3333, 0.1667, 0.3728], ["Ga", 0.5, 0.5, 0.3728], ["Ga", 0.6667, 0.8333, 0.3728], ["Ga", 0.5, 0.0, 0.3728], ["Ga", 0.6667, 0.3333, 0.3728], ["Ga", 0.8333, 0.6667, 0.3728], ["Ga", 0.8333, 0.1667, 0.3728], ["N", 0.1667, 0.6667, 0.3593], ["N", 0.3333, 1.0, 0.3593], ["N", 0.1667, 0.1667, 0.3593], ["N", 0.3333, 0.5, 0.3593], ["N", 0.5, 0.8333, 0.3593], ["N", 0.5, 0.3333, 0.3593], ["N", 0.6667, 0.6667, 0.3593], ["N", 0.8333, 1.0, 0.3593], ["N", 0.6667, 0.1667, 0.3593], ["N", 0.8333, 0.5, 0.3593], ["N", 0.0, 0.8333, 0.3593], ["N", 1.0, 0.3333, 0.3593], ["H", 0.3333, 1.0, 0.3378], ["H", 0.1667, 0.1667, 0.3378], ["H", 0.3333, 0.5, 0.3378], ["H", 0.5, 0.8333, 0.3378], ["H", 0.6667, 0.6667, 0.3378], ["H", 0.6667, 0.1667, 0.3378], ["H", 0.8333, 0.5, 0.3378], ["H", 0.0, 0.8333, 0.3378], ["H", 1.0, 0.3333, 0.3378], ["Ga", 0.0108, 0.5059, 0.0023], ["Ga", 0.1545, 0.8397, 0.9985], ["Ga", 0.0101, 0.9872, 0.9985], ["Ga", 0.1674, 0.3364, 0.0], ["Ga", 0.3401, 0.6856, 0.002], ["Ga", 0.3373, 0.1719, 0.9979], ["Ga", 0.4969, 0.5035, 0.9968], ["Ga", 0.675, 0.8361, 0.0024], ["Ga", 0.4804, 0.9758, 0.0001], ["Ga", 0.6701, 0.3352, 0.9959], ["Ga", 0.8348, 0.6687, 0.0092], ["Ga", 0.8346, 0.1596, 0.996], ["N", 0.168, 0.6775, 0.0147], ["N", 0.3284, 0.0018, 0.0129], ["N", 0.1689, 0.1678, 0.0121], ["N", 0.3334, 0.5084, 0.0127], ["N", 0.5116, 0.8352, 0.0168], ["N", 0.5043, 0.3391, 0.0112], ["N", 0.6637, 0.662, 0.0141], ["N", 0.8461, 0.0018, 0.0127], ["N", 0.6591, 0.1574, 0.0094], ["N", 0.8372, 0.4996, 0.0131], ["N", 0.9975, 0.8301, 0.019], ["N", 0.9969, 0.3316, 0.0132], ["Ga", 0.1668, 0.6691, 0.0553], ["Ga", 0.3323, 0.0005, 0.0542], ["Ga", 0.1669, 0.1664, 0.0538], ["Ga", 0.3335, 0.5012, 0.0541], ["Ga", 0.5014, 0.834, 0.0565], ["Ga", 0.5006, 0.3342, 0.0532], ["Ga", 0.6636, 0.6656, 0.0557], ["Ga", 0.8366, 0.0016, 0.054], ["Ga", 0.6655, 0.1646, 0.0527], ["Ga", 0.8335, 0.4976, 0.0554], ["Ga", 0.0017, 0.8351, 0.058], ["Ga", 0.9992, 0.3318, 0.0544], ["N", 0.0, 0.5, 0.0683], ["N", 0.1667, 0.8333, 0.0683], ["N", 0.0, 0.0, 0.0683], ["N", 0.1667, 0.3333, 0.0683], ["N", 0.3333, 0.6667, 0.0683], ["N", 0.3333, 0.1667, 0.0683], ["N", 0.5, 0.5, 0.0683], ["N", 0.6667, 0.8333, 0.0683], ["N", 0.5, 0.0, 0.0683], ["N", 0.6667, 0.3333, 0.0683], ["N", 0.8333, 0.6667, 0.0683], ["N", 0.8333, 0.1667, 0.0683], ["Ga", 0.0, 0.5, 0.1096], ["Ga", 0.1667, 0.8333, 0.1096], ["Ga", 0.0, 0.0, 0.1096], ["Ga", 0.1667, 0.3333, 0.1096], ["Ga", 0.3333, 0.6667, 0.1096], ["Ga", 0.3333, 0.1667, 0.1096], ["Ga", 0.5, 0.5, 0.1096], ["Ga", 0.6667, 0.8333, 0.1096], ["Ga", 0.5, 0.0, 0.1096], ["Ga", 0.6667, 0.3333, 0.1096], ["Ga", 0.8333, 0.6667, 0.1096], ["Ga", 0.8333, 0.1667, 0.1096], ["N", 0.1667, 0.6667, 0.1231], ["N", 0.3333, 1.0, 0.1231], ["N", 0.1667, 0.1667, 0.1231], ["N", 0.3333, 0.5, 0.1231], ["N", 0.5, 0.8333, 0.1231], ["N", 0.5, 0.3333, 0.1231], ["N", 0.6667, 0.6667, 0.1231], ["N", 0.8333, 1.0, 0.1231], ["N", 0.6667, 0.1667, 0.1231], ["N", 0.8333, 0.5, 0.1231], ["N", 0.0, 0.8333, 0.1231], ["N", 1.0, 0.3333, 0.1231], ["Ga", 0.1667, 0.6667, 0.1644], ["Ga", 0.3333, 1.0, 0.1644], ["Ga", 0.1667, 0.1667, 0.1644], ["Ga", 0.3333, 0.5, 0.1644], ["Ga", 0.5, 0.8333, 0.1644], ["Ga", 0.5, 0.3333, 0.1644], ["Ga", 0.6667, 0.6667, 0.1644], ["Ga", 0.8333, 1.0, 0.1644], ["Ga", 0.6667, 0.1667, 0.1644], ["Ga", 0.8333, 0.5, 0.1644], ["Ga", 0.0, 0.8333, 0.1644], ["Ga", 1.0, 0.3333, 0.1644], ["N", 0.0, 0.5, 0.1779], ["N", 0.1667, 0.8333, 0.1779], ["N", 0.0, 0.0, 0.1779], ["N", 0.1667, 0.3333, 0.1779], ["N", 0.3333, 0.6667, 0.1779], ["N", 0.3333, 0.1667, 0.1779], ["N", 0.5, 0.5, 0.1779], ["N", 0.6667, 0.8333, 0.1779], ["N", 0.5, 0.0, 0.1779], ["N", 0.6667, 0.3333, 0.1779], ["N", 0.8333, 0.6667, 0.1779], ["N", 0.8333, 0.1667, 0.1779], ["Ga", 0.0, 0.5, 0.2192], ["Ga", 0.1667, 0.8333, 0.2192], ["Ga", 0.0, 0.0, 0.2192], ["Ga", 0.1667, 0.3333, 0.2192], ["Ga", 0.3333, 0.6667, 0.2192], ["Ga", 0.3333, 0.1667, 0.2192], ["Ga", 0.5, 0.5, 0.2192], ["Ga", 0.6667, 0.8333, 0.2192], ["Ga", 0.5, 0.0, 0.2192], ["Ga", 0.6667, 0.3333, 0.2192], ["Ga", 0.8333, 0.6667, 0.2192], ["Ga", 0.8333, 0.1667, 0.2192], ["N", 0.1667, 0.6667, 0.2327], ["N", 0.3333, 1.0, 0.2327], ["N", 0.1667, 0.1667, 0.2327], ["N", 0.3333, 0.5, 0.2327], ["N", 0.5, 0.8333, 0.2327], ["N", 0.5, 0.3333, 0.2327], ["N", 0.6667, 0.6667, 0.2327], ["N", 0.8333, 1.0, 0.2327], ["N", 0.6667, 0.1667, 0.2327], ["N", 0.8333, 0.5, 0.2327], ["N", 0.0, 0.8333, 0.2327], ["N", 1.0, 0.3333, 0.2327], ["H", 0.3333, 1.0, 0.2542], ["H", 0.1667, 0.1667, 0.2542], ["H", 0.3333, 0.5, 0.2542], ["H", 0.5, 0.8333, 0.2542], ["H", 0.6667, 0.6667, 0.2542], ["H", 0.6667, 0.1667, 0.2542], ["H", 0.8333, 0.5, 0.2542], ["H", 0.0, 0.8333, 0.2542], ["H", 1.0, 0.3333, 0.2542], ["O", 0.3362, 0.0994, 0.6851], ["N", 0.0551, 0.8911, 0.9659], ["Hf", 0.9342, 0.371, 0.7637], ["Hf", 0.567, 0.8542, 0.708], ["O", 0.6569, 0.3251, 0.63], ["Hf", 0.5705, 0.7068, 0.9338], ["O", 0.4829, 0.5241, 0.9585], ["Pr", 0.3275, 0.6228, 0.7677], ["O", 0.8143, 0.4357, 0.7442], ["O", 0.8032, 0.453, 0.8513], ["O", 0.4075, 0.3549, 0.8759], ["Pr", 0.2113, 0.9226, 0.7189], ["N", 0.968, 0.239, 0.739], ["O", 0.1864, 0.8299, 0.6308], ["O", 0.281, 0.8156, 0.7602], ["N", 0.8497, 0.1539, 0.9562], ["O", 0.1515, 0.3161, 0.6303], ["N", 0.9989, 0.5143, 0.6351], ["O", 0.1668, 0.3532, 0.9615], ["Hf", 0.8823, 0.3588, 0.8761], ["O", 0.7626, 0.9809, 0.687], ["N", 0.0051, 0.7803, 0.8667], ["O", 0.1414, 0.0789, 0.9125], ["O", 0.8637, 0.9444, 0.8811], ["N", 0.7286, 0.6813, 0.9189], ["Hf", 0.6749, 0.0161, 0.6483], ["O", 0.6384, 0.9093, 0.9156], ["Hf", 0.9946, 0.6381, 0.8408], ["Hf", 0.5521, 0.7052, 0.8201], ["Pr", 0.8722, 0.5917, 0.9377], ["O", 0.3364, 0.1689, 0.9587], ["O", 0.5181, 0.7159, 0.7377], ["O", 0.1892, 0.7691, 0.822], ["Hf", 0.9239, 0.0665, 0.7145], ["O", 0.4858, 0.5094, 0.6318], ["O", 0.8085, 0.6008, 0.6903], ["O", 0.9939, 0.9765, 0.6322], ["Hf", 0.1917, 0.6903, 0.6551], ["Pr", 0.2725, 0.8391, 0.8736], ["O", 0.9084, 0.2278, 0.8515], ["O", 0.0341, 0.9807, 0.7008], ["Pr", 0.8401, 0.8051, 0.6637], ["Pr", 0.5045, 0.1934, 0.871], ["O", 0.4206, 0.7847, 0.6788], ["Hf", 0.482, 0.6629, 0.6508], ["Hf", 0.998, 0.3377, 0.9403], ["O", 0.5839, 0.0077, 0.7342], ["N", 0.3608, 0.5228, 0.8122], ["Hf", 0.23, 0.9948, 0.9345], ["Pr", 0.0886, 0.0522, 0.8629], ["Hf", 0.4005, 0.3783, 0.8333], ["Pr", 0.7578, 0.7038, 0.8703], ["Pr", 0.868, 0.8067, 0.7751], ["Pr", 0.6975, 0.0063, 0.8661], ["Pr", 0.3007, 0.3427, 0.9236], ["Pr", 0.172, 0.1386, 0.6582], ["Hf", 0.1412, 0.4001, 0.7126], ["O", 0.2764, 0.0291, 0.8517], ["Pr", 0.3504, 0.002, 0.8078], ["N", 0.8398, 0.1799, 0.6325], ["Hf", 0.4916, 0.1669, 0.6558], ["O", 0.6076, 0.3374, 0.6827], ["O", 0.5683, 0.7572, 0.8591], ["O", 0.3293, 0.6657, 0.628], ["O", 0.3526, 0.1734, 0.6291], ["O", 0.1945, 0.2419, 0.8321], ["O", 0.5163, 0.0252, 0.6284], ["O", 0.9964, 0.7288, 0.7439], ["N", 0.3718, 0.8273, 0.9695], ["O", 0.7159, 0.3701, 0.9586], ["O", 0.1566, 0.7743, 0.9225], ["Hf", 0.9604, 0.5895, 0.713], ["O", 0.3547, 0.6191, 0.9214], ["O", 0.7528, 0.867, 0.8087], ["O", 0.5922, 0.0807, 0.6786], ["O", 0.122, 0.9203, 0.7848], ["O", 0.0622, 0.5369, 0.9635], ["O", 0.689, 0.8294, 0.9645], ["O", 0.0703, 0.2878, 0.908], ["O", 0.0826, 0.5403, 0.862], ["O", 0.4894, 0.8179, 0.7957], ["O", 0.4757, 0.2625, 0.8154], ["O", 0.6127, 0.5553, 0.8296], ["Pr", 0.6879, 0.0005, 0.7768], ["O", 0.0441, 0.2301, 0.6849], ["Hf", 0.0115, 0.3441, 0.6513], ["Pr", 0.1211, 0.4069, 0.8287], ["N", 0.6528, 0.8277, 0.6331], ["O", 0.0947, 0.5276, 0.7339], ["O", 0.7558, 0.239, 0.7848], ["O", 0.4953, 0.0004, 0.8458], ["O", 0.9058, 0.6497, 0.8037], ["Pr", 0.5639, 0.5364, 0.7218], ["Hf", 0.2415, 0.6821, 0.9426], ["Hf", 0.7966, 0.4737, 0.6553], ["O", 0.6677, 0.5793, 0.7651], ["O", 0.89, 0.3968, 0.6861], ["O", 0.8154, 0.6358, 0.6318], ["O", 0.1847, 0.5053, 0.6761], ["N", 0.0704, 0.5148, 0.791], ["N", 0.3932, 0.0293, 0.9088], ["Hf", 0.1016, 0.7226, 0.7804], ["O", 0.8044, 0.9299, 0.7438], ["Pr", 0.6912, 0.2349, 0.7142], ["O", 0.606, 0.6961, 0.6865], ["Pr", 0.6985, 0.4359, 0.7972], ["Pr", 0.8821, 0.9706, 0.93], ["Pr", 0.6119, 0.0973, 0.9345], ["N", 0.7027, 0.1995, 0.8925], ["N", 0.118, 0.737, 0.6905], ["O", 0.317, 0.4353, 0.7291], ["O", 0.9403, 0.4543, 0.9147]]}, "definitions": "The barrier for holes is the channel's valence edge less the insulator's, and that for electrons is the insulator's conduction edge less the channel's. By our own rule, the glass's valence edge passes over one filled level for every 20 anions, which in oxides usually puts it 0.2 to 0.7 eV under the highest, and with nitrogen can put it further. Its conduction edge passes over up to as many empty levels that are spread over fewer than ten atoms.", "run_times": ["r²SCAN and HSE06 on the channel's crystal in our DFT code (4 atoms): 11 s on 16 vCPUs (Intel Xeon).", "melt, quench and vibrations of the glass with PET-MAD, 6 runs (98 atoms): 1,657 to 2,570 s each on 4 vCPUs (AMD EPYC).", "r²SCAN relaxation of the glass in our DFT code, 6 runs (98 atoms): 226 to 1,152 s each on 16 vCPUs (Intel Xeon).", "levels of the glass in our DFT code, once with HSE06 and twice with dielectric-dependent PBE0, 6 runs (98 atoms): 618 to 1,307 s each on 16 vCPUs (Intel Xeon).", "melt and quench of the insulator on the channel with PET-MAD, 10 runs (280 atoms): 1,092 to 2,115 s each on 16 vCPUs (AMD EPYC).", "r²SCAN relaxation of the stack in our DFT code, 10 runs (370 atoms): 598 to 1,715 s each on 16 vCPUs (Intel Xeon)."]}